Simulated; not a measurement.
{"step": "Al(CH3)3F* + TaF4* → Al(CH3)2F* + Ta(CH3)F4*", "face": "Al₃Ta(110)", "about": "Part of a network of reactions for the thermal atomic layer deposition of Al3Ta on itself. The slab was cut from the crystal at rev-vdW-DF2's lattice (a = 3.846, c = 8.550 Å), and is 8.1 Å thick, with its lowest 57% of atoms held and Al outermost. In rev-vdW-DF2 it had the lowest surface energy of 23 endings of 9 low-index faces that aren't polar, each in its smallest cell, at chemical potentials midway between those of the film's equilibria with its two neighbouring solids. In rev-vdW-DF2's tests of this slab with Cl, CO and an adatom, a finer k-mesh than the energies' moved an energy of adsorption by up to 0.01 eV (0.7%), a wider cell (where the site was the same) by 0.01 eV (0.6%), and more held layers by 0.04 eV (2.3%), where the percentages are of those energies' mean size.", "method": "Plane-wave PAW DFT in our DFT code. rev-vdW-DF2 made the structures and vibrations, from starts that learned potentials proposed, and r²SCAN+rVV10, optB88-vdW and RPBE are single points on those structures. optB88-vdW is close kin to rev-vdW-DF2, so their agreement shows little, and RPBE has no dispersion, so it binds large fragments too weakly. A star marks what is adsorbed. Each fragment is alone in its cell on a clean face, where a film that grows is crowded and rough. Energies are electronic, with no zero-point energy unless they say so. The slab is Al88Ta24, with its lowest 64 atoms held, in a cell of 1.86 nm² by 27.5 Å, with a dipole correction. Its k-mesh is 2×2 shifted for structures and 3×3 shifted for energies, which are extrapolated from a Gaussian smearing of 0.2 eV. Each energy had a search for lower electronic states. rev-vdW-DF2's also tested for a magnet, and the other methods have spin only where it found one. Wavenumbers are with the slab held still, so by the reduced mass the stretch of a bond to one of its atoms is too low, by up to about half where that atom is much the lighter. Reactants and products are each at their lowest found, and apart, from runs that aren't among those timed here. Atoms count as bonded within 1.22 times the sum of their covalent radii plus 0.1 Å, and hollows of different stacking aren't told apart.", "search": "The learned potential PET-MAD began 18 scans and 40 guesses with the bonds half made, and refined the lowest, which it also tried at 24 other places. Another learned potential climbed from 32 copies of the lowest tops. DFT tried 2 of the lowest paths, and a lower one may exist. Moves between sites and conformers are taken to be faster than the step. One calculator jumped between all these structures, which is the likely cause of any warning on its trajectory's energy.", "known_errors": ["Against 15 barriers of small molecules on Ru, Rh, Ir and NiAl, derived from measurements (three are those of functionals that match molecular beams, one of them RPBE), the mean absolute error was 0.41 eV (46% of the mean size) in rev-vdW-DF2, 0.50 (55%) in r²SCAN+rVV10, 0.35 (39%) in optB88-vdW and 0.16 (18%) in RPBE. On average rev-vdW-DF2 put the 7 from the gas 0.56 eV (77%) too low, the 5 splittings on the surface 0.29 eV (31%) too low and the 3 recombinations 0.28 eV (22%) too high. In rev-vdW-DF2, 29 differences between them of over 0.2 eV (0.87 on average) were 58% off, and 86% had the right sign. So rev-vdW-DF2 missed our pass mark (0.2 eV and 25%, with differences under 50% off and 85% right in sign). RPBE met it. Trends between faces are barely tested. No measured case had a halogen, a precursor or a large ligand, or was on Mo or a silicide.", "In all 26 whole reactions that were checked against tabulated enthalpies (of metal halides, carbonyls and RuO₄), all four methods put the way from the gaseous precursor to the film too far uphill, by a mean 1.6 to 1.9 eV a molecule (47% to 57% of the mean size). Their spread doesn't show this error, and how it's shared among the steps is unknown.", "A random 162 steps were searched again on PET-MAD alone, about three times as hard and from another seed. In rev-vdW-DF2 its top was over 0.1 eV lower (about 14% of a typical barrier) in 24, and that much higher in 11. Only 10 of the lower ones were converged saddles that lead to the products, and those were at most 0.5 eV lower.", "As a test of the program alone, VASP made r²SCAN+rVV10 single points on the same structures for 1099 steps of smaller fragments without spin. Its barriers differed from our DFT code's by a mean 0.004 eV (0.6% of their mean size), and by at most 0.03."], "outcome": "The top is a saddle that was converged on DFT's forces, with a negative curvature along its mode. DFT relaxations from its two sides gave the structures before and after it. Those could stop at 0.05 eV/Å, so either may be a shelf and no true minimum. It's the highest point of a path of several stages, not all of which DFT followed.", "top_above_the_reactants_eV": {"rev-vdW-DF2": 0.48, "r²SCAN+rVV10": 0.34, "optB88-vdW": 0.47, "RPBE": 0.66, "range": "0.32 eV, 66% of their mean size (0.14 eV without RPBE)"}, "reaction_energy_eV": {"rev-vdW-DF2": -0.38, "r²SCAN+rVV10": -0.67, "optB88-vdW": -0.27, "RPBE": -0.02, "range": "0.65 eV, 194% of their mean size (0.40 eV without RPBE)", "signs": "too near zero to tell"}, "rates": {"about": "By transition-state theory, at kT/h over the highest in free energy of the top and the two sides, with no tunnelling, diffusion or count of equivalent paths. Where two fragments meet, a constant is per site, and is to be multiplied by both coverages. The adsorbate's atoms vibrate harmonically on a rigid slab, with imaginary modes and those under 50 cm⁻¹ raised to that, which understates the entropy of what is loosely bound.", "°C": [200, 300, 400], "forward": {"rev-vdW-DF2_zero_point_change_to_the_top_eV": 0.06, "rev-vdW-DF2_prefactor_over_the_top_at_300_°C_per_s": "1.0e+12", "log10_rate_constant_per_s": {"rev-vdW-DF2": [6.3, 7.2, 7.9], "r²SCAN+rVV10": [7.7, 8.4, 8.9], "optB88-vdW": [6.3, 7.3, 8.0], "RPBE": [4.3, 5.6, 6.5], "range": [3.4, 2.8, 2.4], "range_without_RPBE": [1.4, 1.2, 1.0]}}, "backward": {"rev-vdW-DF2_zero_point_change_to_the_top_eV": -0.01, "rev-vdW-DF2_prefactor_over_the_top_at_300_°C_per_s": "9.1e+13", "log10_rate_constant_per_s": {"rev-vdW-DF2": [4.8, 6.5, 7.6], "r²SCAN+rVV10": [3.2, 5.1, 6.5], "optB88-vdW": [6.1, 7.5, 8.5], "RPBE": [6.7, 8.0, 8.9], "range": [3.5, 2.9, 2.4], "range_without_RPBE": [2.9, 2.4, 2.0]}}}, "in_rev-vdW-DF2": {"apart": {"Al(CH3)3F*": "F to 1 Al", "TaF4*": "Ta to 4 Al and 1 Ta; F to 1 Al (×4)", "Al(CH3)2F*": "Al to 2 Al and 1 Ta; C to 1 Al; F to 1 Al", "Ta(CH3)F4*": "Ta to 4 Al and 1 Ta; F to 1 Al (×4)"}, "along_the_path": {"before": {"eV_against_the_top_on_the_structures_mesh": -0.34, "parting_Al1–C2_Å": 2.37, "forming_C2–Ta15_Å": 2.29, "bonded": "F to 1 Al (×5); Ta to 4 Al and 1 Ta"}, "top": {"eV_against_the_top_on_the_structures_mesh": 0.0, "parting_Al1–C2_Å": 3.6, "forming_C2–Ta15_Å": 2.22, "bonded": "F to 1 Al (×5); Ta to 4 Al and 1 Ta"}, "after": {"eV_against_the_top_on_the_structures_mesh": -0.39, "parting_Al1–C2_Å": 4.48, "forming_C2–Ta15_Å": 2.19, "bonded": "Al to 2 Al; F to 1 Al (×5); Ta to 4 Al and 1 Ta"}}, "at_the_top": {"bonds_to_the_slab_Å": {"F14–Al(s)": [1.95], "Ta15–Ta(s)": [2.75], "Ta15–Al(s)": [3.0, 3.01, 3.04, 3.04], "F16–Al(s)": [1.81], "F17–Al(s)": [1.8], "F18–Al(s)": [1.96], "F19–Al(s)": [1.96]}, "own_bonds_Å": {"Al1–C6": 1.94, "Al1–C10": 1.94, "Al1–F14": 1.75, "C2–Ta15": 2.22, "Ta15–F16": 2.19, "Ta15–F17": 2.2, "Ta15–F18": 2.05, "Ta15–F19": 2.05}, "bader_charge_e": -2.28, "bader_charges_e": {"Al1": 2.29, "C2": -0.39, "C6": -0.75, "C10": -0.78, "F14": -0.98, "Ta15": 1.65, "F16": -0.86, "F17": -0.87, "F18": -0.82, "F19": -0.82}, "work_function_eV": {"clean": 4.01, "with_it": 3.67}, "d_band_centre_of_the_bonded_atoms_when_clean_eV": 0.47, "largest_move_of_a_slab_atom_Å": 0.15, "wavenumbers_cm-1": "59i 39 43 52 60 72 78 82 86 95 98 130 144 156 176 192 200 206 221 246 254 279 308 323 360 424 430 447 448 469 520 580 596 626 630 677 723 736 748 1137 1184 1191 1382 1386 1390 1393 1398 1400 2897 2926 2937 2978 2999 3003 3004 3017 3028", "structure_Å": "Al1 0.00 0.00 3.40; C2 3.52 -0.48 2.87; H3 4.12 0.12 3.57; H4 2.90 0.22 2.29; H5 2.87 -1.17 3.42; C6 -0.95 -1.16 4.64; H7 -1.36 -0.62 5.50; H8 -0.27 -1.94 5.02; H9 -1.77 -1.67 4.12; C10 0.52 1.86 3.49; H11 1.12 2.16 2.62; H12 1.11 2.06 4.40; H13 -0.36 2.52 3.53; F14 0.49 -0.94 2.01; Ta15 4.92 -1.62 1.58; F16 3.02 -2.71 1.75; F17 5.56 0.47 1.76; F18 6.94 -1.53 1.89; F19 5.29 -3.61 1.89; Al(s) 0.44 -0.86 0.07; Ta(s) 4.99 -1.68 -1.16; Al(s) 5.27 0.93 0.03; Al(s) 4.89 -4.27 0.08; Al(s) 7.48 -0.97 0.08; Al(s) 2.55 -2.60 0.01"}}, "notes": ["Whatever has over nine atoms other than H is in a wider cell than the rest. Each energy is taken against its own cell's clean slab."], "run_times": ["a search for a fragment's poses with the learned potential PET-MAD (126 atoms): 919 s on 16 vCPUs (Intel Xeon).", "a search for a step's saddles with the learned potential PET-MAD (131 atoms): 2,806 s on 16 vCPUs (AMD EPYC).", "rev-vdW-DF2 search for a saddle and its ends in our DFT code, with the learned potential PET-MAD choosing the steps, 2 runs (131 atoms): 935 to 4,240 s each on 16 vCPUs (AMD EPYC, Intel Xeon).", "rev-vdW-DF2 relaxation of a slab in our DFT code (112 atoms): 74 s on 16 vCPUs (AMD EPYC).", "rev-vdW-DF2 single point on a slab in our DFT code, with a search for lower electronic states, 2 runs (112 atoms): 42 to 577 s each on 16 vCPUs (AMD EPYC).", "r²SCAN+rVV10 single point on a slab in our DFT code, with a search for lower electronic states, 2 runs (112 to 131 atoms): 254 to 257 s each on 16 vCPUs (AMD EPYC).", "optB88-vdW single point on a slab in our DFT code, with a search for lower electronic states, 2 runs (112 to 131 atoms): 103 to 200 s each on 16 vCPUs (AMD EPYC, Intel Xeon).", "RPBE single point on a slab in our DFT code, with a search for lower electronic states, 2 runs (112 to 131 atoms): 87 to 89 s each on 16 vCPUs (AMD EPYC, Intel Xeon).", "searches for saddles and their ends with a learned potential, and not DFT (131 atoms): 31 s on one shared H100.", "a run of our DFT code that needed more memory (131 atoms): 244 s on 16 vCPUs (AMD EPYC).", "rev-vdW-DF2 single point on a slab in our DFT code, with a search for lower electronic states (131 atoms): 455 s on 32 vCPUs (Intel Xeon).", "rev-vdW-DF2 force constants of an adsorbate by finite differences in our DFT code, 4 runs (131 atoms): 779 to 932 s each on 16 vCPUs (AMD EPYC, Intel Xeon)."]}